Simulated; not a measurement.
{"material": "amorphous Hf₀.₉Y₀.₁O₁.₉₅ on GaN", "family": "amorphous insulators on GaN and silicon carbide", "design": {"channel": "GaN", "host": "Hf", "guest": "Y", "share": 0.1, "nitrogen": 0}, "what": "one periodic stack of amorphous Hf₀.₉Y₀.₁O₁.₉₅ and GaN(0001), with two interfaces", "formula": "Ga120Hf32Y4H18N120O79", "method": "Quenched from the melt with the learned potential PET-MAD, and partly relaxed in r²SCAN with the channel's inner planes held. The barriers use this stack's line-up, HSE06 edges for the channel, and dielectric-dependent PBE0 edges for the vibrating glass. The channel is two mirrored halves, whose backs are capped with hydrogen and face each other across a gap.", "check_against_measurements": {"summary": "Barriers for holes were compared with 18 photoemission values from three groups, mostly of simple oxides on GaN. A change of insulator within one group's values was 0.63 eV off, against 1.03 eV for predicting no change, but among the metal oxides alone it was hardly better than predicting no change. Barriers for electrons failed the same check (1.6 eV off, no better than no change), and oxynitrides, the interface's own dipole and the other properties are unchecked.", "properties": {"barrier for holes": {"bar": "missed, with an error in a change of 0.63 eV, where 0.5 was allowed and predicting no change gives 1.03", "least_change_taken_as_resolved": "0.65 eV"}}, "failed": {"barrier for electrons": "an error in a change of 1.63 eV, against a bar of 0.50 and 1.60 for predicting no change"}}, "caveats": ["The hybrid's gaps of these glasses can miss those of real films by about 2 eV either way. Silica's is 9.9 eV against a measured 8.9 (Afanas'ev and Stesmans, 2000), and MgO's barriers on GaN are 2.3 eV for holes and 0.1 for electrons, against a measured 1.2 and 2.8 (Supardan and colleagues, 2019)."], "caution": "Some of these results are doubtful; see the notes after them.", "against_photoemission": "This very pair wasn't compared. In the check's HfO₂ on GaN, the barrier for holes is 0.31 eV above the median of 2 series of measurements (whose values span 1.3 eV). This design may miss by another amount.", "quench_ps": 13.8, "barriers_ev": {"electrons": 2.44, "holes": 0.574}, "r2scan_gap_at_one_k_point_ev": 2.373, "largest_force_left_ev_angstrom": 0.106, "structure_from_learned_potential": {"lattice_angstrom": [[9.567, 5.524, 0.0], [-9.567, 5.524, 0.0], [0.0, 0.0, 46.523]], "sites_fractional": [["Ga", 0.0009, 0.5039, 0.601], ["Ga", 0.1649, 0.8378, 0.6027], ["Ga", 0.9992, 0.0053, 0.6046], ["Ga", 0.1604, 0.334, 0.6052], ["Ga", 0.3285, 0.6683, 0.6055], ["Ga", 0.3327, 0.1687, 0.6049], ["Ga", 0.4987, 0.5018, 0.5959], ["Ga", 0.6678, 0.8383, 0.604], ["Ga", 0.4987, 0.0009, 0.6017], ["Ga", 0.6656, 0.3343, 0.6034], ["Ga", 0.8333, 0.6686, 0.6021], ["Ga", 0.8335, 0.1697, 0.6031], ["N", 0.1677, 0.6709, 0.5888], ["N", 0.334, 0.006, 0.5891], ["N", 0.1683, 0.1721, 0.5906], ["N", 0.33, 0.5018, 0.591], ["N", 0.4967, 0.8301, 0.5899], ["N", 0.499, 0.3344, 0.5893], ["N", 0.6656, 0.6699, 0.5893], ["N", 0.8332, 0.0024, 0.5889], ["N", 0.665, 0.1694, 0.5891], ["N", 0.8307, 0.5002, 0.5888], ["N", 0.9979, 0.8373, 0.5894], ["N", 0.9996, 0.3356, 0.5889], ["Ga", 0.1673, 0.6677, 0.5472], ["Ga", 0.3335, 0.001, 0.5474], ["Ga", 0.1668, 0.1672, 0.5482], ["Ga", 0.3303, 0.5003, 0.5472], ["Ga", 0.4995, 0.8323, 0.5477], ["Ga", 0.4997, 0.3313, 0.5467], ["Ga", 0.6685, 0.6693, 0.5466], ["Ga", 0.8339, 0.0006, 0.5475], ["Ga", 0.6668, 0.167, 0.5473], ["Ga", 0.8329, 0.4997, 0.5471], ["Ga", 0.0005, 0.8348, 0.5475], ["Ga", 0.9997, 0.3329, 0.5472], ["N", 0.0, 0.5, 0.5335], ["N", 0.1667, 0.8333, 0.5335], ["N", 0.0, 0.0, 0.5335], ["N", 0.1667, 0.3333, 0.5335], ["N", 0.3333, 0.6667, 0.5335], ["N", 0.3333, 0.1667, 0.5335], ["N", 0.5, 0.5, 0.5335], ["N", 0.6667, 0.8333, 0.5335], ["N", 0.5, 0.0, 0.5335], ["N", 0.6667, 0.3333, 0.5335], ["N", 0.8333, 0.6667, 0.5335], ["N", 0.8333, 0.1667, 0.5335], ["Ga", 0.0, 0.5, 0.4914], ["Ga", 0.1667, 0.8333, 0.4914], ["Ga", 0.0, 0.0, 0.4914], ["Ga", 0.1667, 0.3333, 0.4914], ["Ga", 0.3333, 0.6667, 0.4914], ["Ga", 0.3333, 0.1667, 0.4914], ["Ga", 0.5, 0.5, 0.4914], ["Ga", 0.6667, 0.8333, 0.4914], ["Ga", 0.5, 0.0, 0.4914], ["Ga", 0.6667, 0.3333, 0.4914], ["Ga", 0.8333, 0.6667, 0.4914], ["Ga", 0.8333, 0.1667, 0.4914], ["N", 0.1667, 0.6667, 0.4777], ["N", 0.3333, 1.0, 0.4777], ["N", 0.1667, 0.1667, 0.4777], ["N", 0.3333, 0.5, 0.4777], ["N", 0.5, 0.8333, 0.4777], ["N", 0.5, 0.3333, 0.4777], ["N", 0.6667, 0.6667, 0.4777], ["N", 0.8333, 1.0, 0.4777], ["N", 0.6667, 0.1667, 0.4777], ["N", 0.8333, 0.5, 0.4777], ["N", 0.0, 0.8333, 0.4777], ["N", 1.0, 0.3333, 0.4777], ["Ga", 0.1667, 0.6667, 0.4356], ["Ga", 0.3333, 1.0, 0.4356], ["Ga", 0.1667, 0.1667, 0.4356], ["Ga", 0.3333, 0.5, 0.4356], ["Ga", 0.5, 0.8333, 0.4356], ["Ga", 0.5, 0.3333, 0.4356], ["Ga", 0.6667, 0.6667, 0.4356], ["Ga", 0.8333, 1.0, 0.4356], ["Ga", 0.6667, 0.1667, 0.4356], ["Ga", 0.8333, 0.5, 0.4356], ["Ga", 0.0, 0.8333, 0.4356], ["Ga", 1.0, 0.3333, 0.4356], ["N", 0.0, 0.5, 0.4219], ["N", 0.1667, 0.8333, 0.4219], ["N", 0.0, 0.0, 0.4219], ["N", 0.1667, 0.3333, 0.4219], ["N", 0.3333, 0.6667, 0.4219], ["N", 0.3333, 0.1667, 0.4219], ["N", 0.5, 0.5, 0.4219], ["N", 0.6667, 0.8333, 0.4219], ["N", 0.5, 0.0, 0.4219], ["N", 0.6667, 0.3333, 0.4219], ["N", 0.8333, 0.6667, 0.4219], ["N", 0.8333, 0.1667, 0.4219], ["Ga", 0.0, 0.5, 0.3798], ["Ga", 0.1667, 0.8333, 0.3798], ["Ga", 0.0, 0.0, 0.3798], ["Ga", 0.1667, 0.3333, 0.3798], ["Ga", 0.3333, 0.6667, 0.3798], ["Ga", 0.3333, 0.1667, 0.3798], ["Ga", 0.5, 0.5, 0.3798], ["Ga", 0.6667, 0.8333, 0.3798], ["Ga", 0.5, 0.0, 0.3798], ["Ga", 0.6667, 0.3333, 0.3798], ["Ga", 0.8333, 0.6667, 0.3798], ["Ga", 0.8333, 0.1667, 0.3798], ["N", 0.1667, 0.6667, 0.366], ["N", 0.3333, 1.0, 0.366], ["N", 0.1667, 0.1667, 0.366], ["N", 0.3333, 0.5, 0.366], ["N", 0.5, 0.8333, 0.366], ["N", 0.5, 0.3333, 0.366], ["N", 0.6667, 0.6667, 0.366], ["N", 0.8333, 1.0, 0.366], ["N", 0.6667, 0.1667, 0.366], ["N", 0.8333, 0.5, 0.366], ["N", 0.0, 0.8333, 0.366], ["N", 1.0, 0.3333, 0.366], ["H", 0.3333, 1.0, 0.3441], ["H", 0.1667, 0.1667, 0.3441], ["H", 0.3333, 0.5, 0.3441], ["H", 0.5, 0.8333, 0.3441], ["H", 0.6667, 0.6667, 0.3441], ["H", 0.6667, 0.1667, 0.3441], ["H", 0.8333, 0.5, 0.3441], ["H", 0.0, 0.8333, 0.3441], ["H", 1.0, 0.3333, 0.3441], ["Ga", 0.0018, 0.5014, 0.999], ["Ga", 0.1665, 0.8361, 0.0005], ["Ga", 0.0011, 0.0043, 0.0011], ["Ga", 0.1668, 0.3336, 1.0], ["Ga", 0.3346, 0.6701, 0.0074], ["Ga", 0.3369, 0.1711, 0.9999], ["Ga", 0.5013, 0.5018, 0.0005], ["Ga", 0.6686, 0.8355, 0.9993], ["Ga", 0.5031, 0.005, 0.9979], ["Ga", 0.667, 0.3352, 0.9989], ["Ga", 0.8372, 0.6697, 0.0018], ["Ga", 0.8334, 0.166, 0.9995], ["N", 0.1674, 0.6698, 0.0144], ["N", 0.3362, 0.0025, 0.0129], ["N", 0.171, 0.1705, 0.0145], ["N", 0.334, 0.5019, 0.0138], ["N", 0.501, 0.8383, 0.0137], ["N", 0.5014, 0.3359, 0.0141], ["N", 0.6674, 0.6685, 0.0136], ["N", 0.8331, 0.0005, 0.0144], ["N", 0.6683, 0.1694, 0.013], ["N", 0.8345, 0.4995, 0.0137], ["N", 0.0012, 0.837, 0.0147], ["N", 0.0007, 0.3348, 0.0131], ["Ga", 0.1648, 0.6669, 0.0567], ["Ga", 0.3344, 0.0007, 0.0553], ["Ga", 0.1676, 0.1669, 0.056], ["Ga", 0.3333, 0.4984, 0.0566], ["Ga", 0.5022, 0.8363, 0.0563], ["Ga", 0.5005, 0.3333, 0.0558], ["Ga", 0.6669, 0.6672, 0.0557], ["Ga", 0.8336, 0.0003, 0.0559], ["Ga", 0.6671, 0.1674, 0.0552], ["Ga", 0.833, 0.499, 0.0556], ["Ga", 0.0001, 0.8342, 0.0562], ["Ga", 0.9997, 0.3332, 0.0553], ["N", 0.0, 0.5, 0.0696], ["N", 0.1667, 0.8333, 0.0696], ["N", 0.0, 0.0, 0.0696], ["N", 0.1667, 0.3333, 0.0696], ["N", 0.3333, 0.6667, 0.0696], ["N", 0.3333, 0.1667, 0.0696], ["N", 0.5, 0.5, 0.0696], ["N", 0.6667, 0.8333, 0.0696], ["N", 0.5, 0.0, 0.0696], ["N", 0.6667, 0.3333, 0.0696], ["N", 0.8333, 0.6667, 0.0696], ["N", 0.8333, 0.1667, 0.0696], ["Ga", 0.0, 0.5, 0.1117], ["Ga", 0.1667, 0.8333, 0.1117], ["Ga", 0.0, 0.0, 0.1117], ["Ga", 0.1667, 0.3333, 0.1117], ["Ga", 0.3333, 0.6667, 0.1117], ["Ga", 0.3333, 0.1667, 0.1117], ["Ga", 0.5, 0.5, 0.1117], ["Ga", 0.6667, 0.8333, 0.1117], ["Ga", 0.5, 0.0, 0.1117], ["Ga", 0.6667, 0.3333, 0.1117], ["Ga", 0.8333, 0.6667, 0.1117], ["Ga", 0.8333, 0.1667, 0.1117], ["N", 0.1667, 0.6667, 0.1254], ["N", 0.3333, 1.0, 0.1254], ["N", 0.1667, 0.1667, 0.1254], ["N", 0.3333, 0.5, 0.1254], ["N", 0.5, 0.8333, 0.1254], ["N", 0.5, 0.3333, 0.1254], ["N", 0.6667, 0.6667, 0.1254], ["N", 0.8333, 1.0, 0.1254], ["N", 0.6667, 0.1667, 0.1254], ["N", 0.8333, 0.5, 0.1254], ["N", 0.0, 0.8333, 0.1254], ["N", 1.0, 0.3333, 0.1254], ["Ga", 0.1667, 0.6667, 0.1675], ["Ga", 0.3333, 1.0, 0.1675], ["Ga", 0.1667, 0.1667, 0.1675], ["Ga", 0.3333, 0.5, 0.1675], ["Ga", 0.5, 0.8333, 0.1675], ["Ga", 0.5, 0.3333, 0.1675], ["Ga", 0.6667, 0.6667, 0.1675], ["Ga", 0.8333, 1.0, 0.1675], ["Ga", 0.6667, 0.1667, 0.1675], ["Ga", 0.8333, 0.5, 0.1675], ["Ga", 0.0, 0.8333, 0.1675], ["Ga", 1.0, 0.3333, 0.1675], ["N", 0.0, 0.5, 0.1812], ["N", 0.1667, 0.8333, 0.1812], ["N", 0.0, 0.0, 0.1812], ["N", 0.1667, 0.3333, 0.1812], ["N", 0.3333, 0.6667, 0.1812], ["N", 0.3333, 0.1667, 0.1812], ["N", 0.5, 0.5, 0.1812], ["N", 0.6667, 0.8333, 0.1812], ["N", 0.5, 0.0, 0.1812], ["N", 0.6667, 0.3333, 0.1812], ["N", 0.8333, 0.6667, 0.1812], ["N", 0.8333, 0.1667, 0.1812], ["Ga", 0.0, 0.5, 0.2233], ["Ga", 0.1667, 0.8333, 0.2233], ["Ga", 0.0, 0.0, 0.2233], ["Ga", 0.1667, 0.3333, 0.2233], ["Ga", 0.3333, 0.6667, 0.2233], ["Ga", 0.3333, 0.1667, 0.2233], ["Ga", 0.5, 0.5, 0.2233], ["Ga", 0.6667, 0.8333, 0.2233], ["Ga", 0.5, 0.0, 0.2233], ["Ga", 0.6667, 0.3333, 0.2233], ["Ga", 0.8333, 0.6667, 0.2233], ["Ga", 0.8333, 0.1667, 0.2233], ["N", 0.1667, 0.6667, 0.2371], ["N", 0.3333, 1.0, 0.2371], ["N", 0.1667, 0.1667, 0.2371], ["N", 0.3333, 0.5, 0.2371], ["N", 0.5, 0.8333, 0.2371], ["N", 0.5, 0.3333, 0.2371], ["N", 0.6667, 0.6667, 0.2371], ["N", 0.8333, 1.0, 0.2371], ["N", 0.6667, 0.1667, 0.2371], ["N", 0.8333, 0.5, 0.2371], ["N", 0.0, 0.8333, 0.2371], ["N", 1.0, 0.3333, 0.2371], ["H", 0.3333, 1.0, 0.259], ["H", 0.1667, 0.1667, 0.259], ["H", 0.3333, 0.5, 0.259], ["H", 0.5, 0.8333, 0.259], ["H", 0.6667, 0.6667, 0.259], ["H", 0.6667, 0.1667, 0.259], ["H", 0.8333, 0.5, 0.259], ["H", 0.0, 0.8333, 0.259], ["H", 1.0, 0.3333, 0.259], ["O", 0.8081, 0.6667, 0.8568], ["O", 0.4347, 0.6357, 0.7372], ["Y", 0.8598, 0.8396, 0.6711], ["O", 0.2177, 0.4101, 0.6993], ["O", 0.6924, 0.6639, 0.9062], ["Hf", 0.6083, 0.8105, 0.7204], ["O", 0.5776, 0.8747, 0.8166], ["O", 0.2346, 0.3257, 0.7578], ["O", 0.8415, 0.6603, 0.962], ["O", 0.0227, 0.8456, 0.9125], ["Hf", 0.3233, 0.8444, 0.6653], ["O", 0.4953, 0.8763, 0.6948], ["Hf", 0.8657, 0.3856, 0.7835], ["O", 0.0469, 0.3807, 0.7947], ["O", 0.1753, 0.3311, 0.9605], ["O", 0.1877, 0.8554, 0.641], ["O", 0.0291, 0.5375, 0.961], ["O", 0.2987, 0.6582, 0.6463], ["Hf", 0.8451, 0.8353, 0.8841], ["O", 0.3772, 0.9377, 0.8628], ["O", 0.3949, 0.3014, 0.699], ["O", 0.3188, 0.0281, 0.9103], ["O", 0.7375, 0.8879, 0.8583], ["O", 0.5925, 0.1899, 0.7409], ["O", 0.2632, 0.9163, 0.7477], ["Hf", 0.0329, 0.2201, 0.7679], ["O", 0.7269, 0.3462, 0.8586], ["Hf", 0.8435, 0.5073, 0.6637], ["O", 0.4945, 0.4931, 0.9606], ["O", 0.6445, 0.8397, 0.9613], ["Hf", 0.1623, 0.0052, 0.9379], ["O", 0.8926, 0.2596, 0.7486], ["Hf", 0.2564, 0.8973, 0.7935], ["O", 0.6789, 0.371, 0.7939], ["O", 0.5007, 0.9836, 0.6413], ["O", 0.0754, 0.9598, 0.6945], ["O", 0.0017, 0.5132, 0.6406], ["O", 0.1504, 0.6974, 0.9028], ["Hf", 0.519, 0.1727, 0.9311], ["O", 0.8264, 0.6583, 0.6415], ["O", 0.6861, 0.853, 0.6432], ["O", 0.1456, 0.8382, 0.9613], ["Y", 0.6428, 0.4739, 0.8721], ["O", 0.9599, 0.5642, 0.8073], ["Hf", 0.3691, 0.4347, 0.7287], ["Y", 0.1575, 0.5701, 0.822], ["O", 0.4662, 0.5792, 0.7987], ["O", 0.3136, 0.4804, 0.9073], ["O", 0.6426, 0.3375, 0.9594], ["O", 0.5307, 0.3827, 0.8324], ["Hf", 0.1829, 0.5372, 0.8907], ["O", 0.68, 0.1707, 0.9115], ["O", 0.1566, 0.7781, 0.8341], ["Hf", 0.6763, 0.5316, 0.9379], ["Hf", 0.5032, 0.8631, 0.861], ["Hf", 0.7827, 0.0486, 0.8288], ["O", 0.1685, 0.1754, 0.9165], ["O", 0.1515, 0.347, 0.6451], ["Y", 0.1761, 0.1802, 0.6723], ["O", 0.5235, 0.0271, 0.958], ["O", 0.8198, 0.166, 0.6418], ["O", 0.9119, 0.6664, 0.6936], ["Hf", 0.6789, 0.0155, 0.6645], ["O", 0.7558, 0.2, 0.8055], ["O", 0.9401, 0.4129, 0.6899], ["O", 0.0238, 0.0332, 0.9622], ["O", 0.9997, 0.0499, 0.7462], ["O", 0.0328, 0.4627, 0.8616], ["O", 0.5332, 0.9062, 0.7505], ["O", 0.3533, 0.1977, 0.6447], ["O", 0.6425, 0.1569, 0.6889], ["Hf", 0.9981, 0.1828, 0.9342], ["O", 0.6756, 0.6838, 0.7038], ["Hf", 0.3339, 0.3558, 0.9328], ["O", 0.851, 0.0056, 0.9131], ["O", 0.6413, 0.0833, 0.8527], ["Hf", 0.9997, 0.6575, 0.935], ["Hf", 0.4613, 0.0062, 0.727], ["O", 0.3425, 0.1701, 0.9593], ["Hf", 0.8452, 0.2799, 0.879], ["O", 0.5392, 0.8627, 0.9021], ["Hf", 0.8999, 0.8892, 0.7711], ["Hf", 0.779, 0.2967, 0.7191], ["Hf", 0.1922, 0.8738, 0.8779], ["Hf", 0.5985, 0.5079, 0.7957], ["O", 0.4136, 0.0695, 0.8067], ["O", 0.6602, 0.3496, 0.6436], ["O", 0.0627, 0.8852, 0.7948], ["Hf", 0.5036, 0.2341, 0.6758], ["O", 0.9202, 0.0563, 0.7978], ["O", 0.0094, 0.022, 0.6437], ["O", 0.0059, 0.3401, 0.9101], ["O", 0.6967, 0.8137, 0.7602], ["O", 0.5704, 0.4839, 0.7512], ["O", 0.8368, 0.1483, 0.9602], ["Hf", 0.0943, 0.8198, 0.7152], ["Hf", 0.9524, 0.7307, 0.8254], ["O", 0.3044, 0.7423, 0.7911], ["O", 0.6894, 0.4134, 0.6973], ["Hf", 0.7515, 0.58, 0.727], ["O", 0.0321, 0.8938, 0.8593], ["O", 0.7716, 0.9636, 0.6962], ["Hf", 0.5961, 0.2188, 0.8246], ["O", 0.32, 0.6546, 0.8595], ["O", 0.9283, 0.7575, 0.7433], ["O", 0.364, 0.0264, 0.6903], ["O", 0.1816, 0.7133, 0.6948], ["O", 0.8381, 0.4669, 0.7456], ["Hf", 0.6663, 0.9773, 0.9326], ["O", 0.5112, 0.3533, 0.9131], ["Hf", 0.1376, 0.4906, 0.6712], ["O", 0.8247, 0.5184, 0.9138], ["O", 0.9146, 0.1797, 0.857], ["O", 0.7839, 0.6866, 0.7984], ["Hf", 0.4937, 0.7559, 0.7821]]}, "structure_after_r2scan": {"lattice_angstrom": [[9.567, 5.524, 0.0], [-9.567, 5.524, 0.0], [0.0, 0.0, 46.523]], "sites_fractional": [["Ga", 0.002, 0.5018, 0.6011], ["Ga", 0.1662, 0.8355, 0.6028], ["Ga", 1.0, 0.0028, 0.6048], ["Ga", 0.1611, 0.3314, 0.6053], ["Ga", 0.3294, 0.6663, 0.6055], ["Ga", 0.334, 0.1667, 0.6049], ["Ga", 0.4998, 0.5005, 0.5964], ["Ga", 0.669, 0.8362, 0.6039], ["Ga", 0.4995, 0.9984, 0.6019], ["Ga", 0.6664, 0.3323, 0.6034], ["Ga", 0.8346, 0.6663, 0.6023], ["Ga", 0.8339, 0.167, 0.6032], ["N", 0.1687, 0.669, 0.5887], ["N", 0.3351, 0.004, 0.5892], ["N", 0.1693, 0.1698, 0.5906], ["N", 0.3307, 0.4999, 0.5908], ["N", 0.4977, 0.8284, 0.5898], ["N", 0.4999, 0.3332, 0.5893], ["N", 0.667, 0.6679, 0.5892], ["N", 0.8345, 0.0007, 0.5889], ["N", 0.6655, 0.1671, 0.5891], ["N", 0.8319, 0.4983, 0.5888], ["N", 0.9992, 0.8353, 0.5895], ["N", 0.0002, 0.3335, 0.589], ["Ga", 0.1674, 0.6676, 0.5473], ["Ga", 0.3336, 0.0008, 0.5476], ["Ga", 0.1668, 0.1669, 0.5484], ["Ga", 0.3305, 0.5001, 0.5475], ["Ga", 0.4995, 0.8322, 0.5479], ["Ga", 0.4998, 0.3311, 0.5469], ["Ga", 0.6685, 0.669, 0.5468], ["Ga", 0.8342, 0.0005, 0.5476], ["Ga", 0.6669, 0.1667, 0.5475], ["Ga", 0.8331, 0.4996, 0.5472], ["Ga", 0.0005, 0.8346, 0.5477], ["Ga", 0.9998, 0.3327, 0.5475], ["N", 0.0, 0.5, 0.5335], ["N", 0.1667, 0.8333, 0.5335], ["N", 0.0, 0.0, 0.5335], ["N", 0.1667, 0.3333, 0.5335], ["N", 0.3333, 0.6667, 0.5335], ["N", 0.3333, 0.1667, 0.5335], ["N", 0.5, 0.5, 0.5335], ["N", 0.6667, 0.8333, 0.5335], ["N", 0.5, 0.0, 0.5335], ["N", 0.6667, 0.3333, 0.5335], ["N", 0.8333, 0.6667, 0.5335], ["N", 0.8333, 0.1667, 0.5335], ["Ga", 0.0, 0.5, 0.4914], ["Ga", 0.1667, 0.8333, 0.4914], ["Ga", 0.0, 0.0, 0.4914], ["Ga", 0.1667, 0.3333, 0.4914], ["Ga", 0.3333, 0.6667, 0.4914], ["Ga", 0.3333, 0.1667, 0.4914], ["Ga", 0.5, 0.5, 0.4914], ["Ga", 0.6667, 0.8333, 0.4914], ["Ga", 0.5, 0.0, 0.4914], ["Ga", 0.6667, 0.3333, 0.4914], ["Ga", 0.8333, 0.6667, 0.4914], ["Ga", 0.8333, 0.1667, 0.4914], ["N", 0.1667, 0.6667, 0.4777], ["N", 0.3333, 1.0, 0.4777], ["N", 0.1667, 0.1667, 0.4777], ["N", 0.3333, 0.5, 0.4777], ["N", 0.5, 0.8333, 0.4777], ["N", 0.5, 0.3333, 0.4777], ["N", 0.6667, 0.6667, 0.4777], ["N", 0.8333, 1.0, 0.4777], ["N", 0.6667, 0.1667, 0.4777], ["N", 0.8333, 0.5, 0.4777], ["N", 0.0, 0.8333, 0.4777], ["N", 1.0, 0.3333, 0.4777], ["Ga", 0.1667, 0.6667, 0.4356], ["Ga", 0.3333, 1.0, 0.4356], ["Ga", 0.1667, 0.1667, 0.4356], ["Ga", 0.3333, 0.5, 0.4356], ["Ga", 0.5, 0.8333, 0.4356], ["Ga", 0.5, 0.3333, 0.4356], ["Ga", 0.6667, 0.6667, 0.4356], ["Ga", 0.8333, 1.0, 0.4356], ["Ga", 0.6667, 0.1667, 0.4356], ["Ga", 0.8333, 0.5, 0.4356], ["Ga", 0.0, 0.8333, 0.4356], ["Ga", 1.0, 0.3333, 0.4356], ["N", 0.0, 0.5, 0.4219], ["N", 0.1667, 0.8333, 0.4219], ["N", 0.0, 0.0, 0.4219], ["N", 0.1667, 0.3333, 0.4219], ["N", 0.3333, 0.6667, 0.4219], ["N", 0.3333, 0.1667, 0.4219], ["N", 0.5, 0.5, 0.4219], ["N", 0.6667, 0.8333, 0.4219], ["N", 0.5, 0.0, 0.4219], ["N", 0.6667, 0.3333, 0.4219], ["N", 0.8333, 0.6667, 0.4219], ["N", 0.8333, 0.1667, 0.4219], ["Ga", 0.0, 0.5, 0.3798], ["Ga", 0.1667, 0.8333, 0.3798], ["Ga", 0.0, 0.0, 0.3798], ["Ga", 0.1667, 0.3333, 0.3798], ["Ga", 0.3333, 0.6667, 0.3798], ["Ga", 0.3333, 0.1667, 0.3798], ["Ga", 0.5, 0.5, 0.3798], ["Ga", 0.6667, 0.8333, 0.3798], ["Ga", 0.5, 0.0, 0.3798], ["Ga", 0.6667, 0.3333, 0.3798], ["Ga", 0.8333, 0.6667, 0.3798], ["Ga", 0.8333, 0.1667, 0.3798], ["N", 0.1667, 0.6667, 0.366], ["N", 0.3333, 1.0, 0.366], ["N", 0.1667, 0.1667, 0.366], ["N", 0.3333, 0.5, 0.366], ["N", 0.5, 0.8333, 0.366], ["N", 0.5, 0.3333, 0.366], ["N", 0.6667, 0.6667, 0.366], ["N", 0.8333, 1.0, 0.366], ["N", 0.6667, 0.1667, 0.366], ["N", 0.8333, 0.5, 0.366], ["N", 0.0, 0.8333, 0.366], ["N", 1.0, 0.3333, 0.366], ["H", 0.3333, 1.0, 0.3441], ["H", 0.1667, 0.1667, 0.3441], ["H", 0.3333, 0.5, 0.3441], ["H", 0.5, 0.8333, 0.3441], ["H", 0.6667, 0.6667, 0.3441], ["H", 0.6667, 0.1667, 0.3441], ["H", 0.8333, 0.5, 0.3441], ["H", 0.0, 0.8333, 0.3441], ["H", 1.0, 0.3333, 0.3441], ["Ga", 0.0007, 0.4985, 0.9988], ["Ga", 0.1655, 0.8332, 0.0003], ["Ga", 0.9996, 0.001, 0.0008], ["Ga", 0.1653, 0.3303, 0.9996], ["Ga", 0.3337, 0.6678, 0.0067], ["Ga", 0.3352, 0.1677, 0.9996], ["Ga", 0.4999, 0.4987, 0.0], ["Ga", 0.6671, 0.8325, 0.9991], ["Ga", 0.5016, 0.0018, 0.998], ["Ga", 0.6656, 0.332, 0.9987], ["Ga", 0.8358, 0.6665, 0.0014], ["Ga", 0.8321, 0.1627, 0.999], ["N", 0.1664, 0.6672, 0.0143], ["N", 0.335, 0.9997, 0.0129], ["N", 0.1696, 0.1676, 0.0143], ["N", 0.3328, 0.4994, 0.0135], ["N", 0.5001, 0.8359, 0.0138], ["N", 0.5, 0.3331, 0.014], ["N", 0.6663, 0.6655, 0.0135], ["N", 0.8321, 0.9978, 0.0142], ["N", 0.6673, 0.1665, 0.0129], ["N", 0.8335, 0.4969, 0.0136], ["N", 0.0, 0.834, 0.0145], ["N", 0.9996, 0.3317, 0.0129], ["Ga", 0.1648, 0.6667, 0.0564], ["Ga", 0.3341, 0.0004, 0.0551], ["Ga", 0.1674, 0.1667, 0.0557], ["Ga", 0.3332, 0.498, 0.0563], ["Ga", 0.5019, 0.836, 0.0561], ["Ga", 0.5002, 0.3328, 0.0556], ["Ga", 0.6668, 0.6669, 0.0555], ["Ga", 0.8335, 0.0001, 0.0556], ["Ga", 0.6671, 0.1671, 0.055], ["Ga", 0.8328, 0.4988, 0.0554], ["Ga", 0.9998, 0.8338, 0.056], ["Ga", 0.9995, 0.3328, 0.0551], ["N", 0.0, 0.5, 0.0696], ["N", 0.1667, 0.8333, 0.0696], ["N", 0.0, 0.0, 0.0696], ["N", 0.1667, 0.3333, 0.0696], ["N", 0.3333, 0.6667, 0.0696], ["N", 0.3333, 0.1667, 0.0696], ["N", 0.5, 0.5, 0.0696], ["N", 0.6667, 0.8333, 0.0696], ["N", 0.5, 0.0, 0.0696], ["N", 0.6667, 0.3333, 0.0696], ["N", 0.8333, 0.6667, 0.0696], ["N", 0.8333, 0.1667, 0.0696], ["Ga", 0.0, 0.5, 0.1117], ["Ga", 0.1667, 0.8333, 0.1117], ["Ga", 0.0, 0.0, 0.1117], ["Ga", 0.1667, 0.3333, 0.1117], ["Ga", 0.3333, 0.6667, 0.1117], ["Ga", 0.3333, 0.1667, 0.1117], ["Ga", 0.5, 0.5, 0.1117], ["Ga", 0.6667, 0.8333, 0.1117], ["Ga", 0.5, 0.0, 0.1117], ["Ga", 0.6667, 0.3333, 0.1117], ["Ga", 0.8333, 0.6667, 0.1117], ["Ga", 0.8333, 0.1667, 0.1117], ["N", 0.1667, 0.6667, 0.1254], ["N", 0.3333, 1.0, 0.1254], ["N", 0.1667, 0.1667, 0.1254], ["N", 0.3333, 0.5, 0.1254], ["N", 0.5, 0.8333, 0.1254], ["N", 0.5, 0.3333, 0.1254], ["N", 0.6667, 0.6667, 0.1254], ["N", 0.8333, 1.0, 0.1254], ["N", 0.6667, 0.1667, 0.1254], ["N", 0.8333, 0.5, 0.1254], ["N", 0.0, 0.8333, 0.1254], ["N", 1.0, 0.3333, 0.1254], ["Ga", 0.1667, 0.6667, 0.1675], ["Ga", 0.3333, 1.0, 0.1675], ["Ga", 0.1667, 0.1667, 0.1675], ["Ga", 0.3333, 0.5, 0.1675], ["Ga", 0.5, 0.8333, 0.1675], ["Ga", 0.5, 0.3333, 0.1675], ["Ga", 0.6667, 0.6667, 0.1675], ["Ga", 0.8333, 1.0, 0.1675], ["Ga", 0.6667, 0.1667, 0.1675], ["Ga", 0.8333, 0.5, 0.1675], ["Ga", 0.0, 0.8333, 0.1675], ["Ga", 1.0, 0.3333, 0.1675], ["N", 0.0, 0.5, 0.1812], ["N", 0.1667, 0.8333, 0.1812], ["N", 0.0, 0.0, 0.1812], ["N", 0.1667, 0.3333, 0.1812], ["N", 0.3333, 0.6667, 0.1812], ["N", 0.3333, 0.1667, 0.1812], ["N", 0.5, 0.5, 0.1812], ["N", 0.6667, 0.8333, 0.1812], ["N", 0.5, 0.0, 0.1812], ["N", 0.6667, 0.3333, 0.1812], ["N", 0.8333, 0.6667, 0.1812], ["N", 0.8333, 0.1667, 0.1812], ["Ga", 0.0, 0.5, 0.2233], ["Ga", 0.1667, 0.8333, 0.2233], ["Ga", 0.0, 0.0, 0.2233], ["Ga", 0.1667, 0.3333, 0.2233], ["Ga", 0.3333, 0.6667, 0.2233], ["Ga", 0.3333, 0.1667, 0.2233], ["Ga", 0.5, 0.5, 0.2233], ["Ga", 0.6667, 0.8333, 0.2233], ["Ga", 0.5, 0.0, 0.2233], ["Ga", 0.6667, 0.3333, 0.2233], ["Ga", 0.8333, 0.6667, 0.2233], ["Ga", 0.8333, 0.1667, 0.2233], ["N", 0.1667, 0.6667, 0.2371], ["N", 0.3333, 1.0, 0.2371], ["N", 0.1667, 0.1667, 0.2371], ["N", 0.3333, 0.5, 0.2371], ["N", 0.5, 0.8333, 0.2371], ["N", 0.5, 0.3333, 0.2371], ["N", 0.6667, 0.6667, 0.2371], ["N", 0.8333, 1.0, 0.2371], ["N", 0.6667, 0.1667, 0.2371], ["N", 0.8333, 0.5, 0.2371], ["N", 0.0, 0.8333, 0.2371], ["N", 1.0, 0.3333, 0.2371], ["H", 0.3333, 1.0, 0.259], ["H", 0.1667, 0.1667, 0.259], ["H", 0.3333, 0.5, 0.259], ["H", 0.5, 0.8333, 0.259], ["H", 0.6667, 0.6667, 0.259], ["H", 0.6667, 0.1667, 0.259], ["H", 0.8333, 0.5, 0.259], ["H", 0.0, 0.8333, 0.259], ["H", 1.0, 0.3333, 0.259], ["O", 0.8033, 0.6537, 0.8565], ["O", 0.4338, 0.6244, 0.737], ["Y", 0.8603, 0.8322, 0.6716], ["O", 0.2192, 0.4029, 0.6991], ["O", 0.6888, 0.6542, 0.9058], ["Hf", 0.6071, 0.8, 0.7205], ["O", 0.5731, 0.8609, 0.8165], ["O", 0.2321, 0.312, 0.7574], ["O", 0.8381, 0.6536, 0.9618], ["O", 0.0199, 0.8373, 0.9123], ["Hf", 0.3238, 0.8376, 0.6655], ["O", 0.4951, 0.8676, 0.6947], ["Hf", 0.8621, 0.3725, 0.7832], ["O", 0.0433, 0.3675, 0.7943], ["O", 0.1721, 0.3232, 0.9602], ["O", 0.1887, 0.8485, 0.641], ["O", 0.028, 0.5303, 0.9607], ["O", 0.3006, 0.6533, 0.6459], ["Hf", 0.8422, 0.8235, 0.8837], ["O", 0.3734, 0.9251, 0.8626], ["O", 0.395, 0.2933, 0.6989], ["O", 0.3169, 0.0194, 0.9102], ["O", 0.7344, 0.8751, 0.8579], ["O", 0.5919, 0.1793, 0.7402], ["O", 0.2601, 0.9043, 0.7479], ["Hf", 0.03, 0.2082, 0.7678], ["O", 0.7233, 0.3344, 0.8582], ["Hf", 0.8445, 0.5014, 0.6638], ["O", 0.4915, 0.4856, 0.9604], ["O", 0.6405, 0.8302, 0.9612], ["Hf", 0.1603, 0.9971, 0.9375], ["O", 0.8902, 0.2469, 0.748], ["Hf", 0.2523, 0.8843, 0.7937], ["O", 0.675, 0.3571, 0.7933], ["O", 0.5008, 0.9772, 0.6412], ["O", 0.0765, 0.9509, 0.6945], ["O", 0.003, 0.5085, 0.6405], ["O", 0.1441, 0.6852, 0.9024], ["Hf", 0.5164, 0.1645, 0.9311], ["O", 0.8267, 0.6522, 0.6415], ["O", 0.6863, 0.8459, 0.6429], ["O", 0.1447, 0.8312, 0.9612], ["Y", 0.6382, 0.4611, 0.8719], ["O", 0.9568, 0.5515, 0.8067], ["Hf", 0.3678, 0.4232, 0.7289], ["Y", 0.1538, 0.5567, 0.8217], ["O", 0.4625, 0.5655, 0.7979], ["O", 0.3079, 0.4692, 0.9069], ["O", 0.6405, 0.3304, 0.9594], ["O", 0.5272, 0.3687, 0.8321], ["Hf", 0.1755, 0.5244, 0.8903], ["O", 0.6743, 0.1591, 0.9113], ["O", 0.1527, 0.7645, 0.834], ["Hf", 0.6735, 0.5241, 0.9375], ["Hf", 0.4994, 0.8507, 0.8609], ["Hf", 0.7783, 0.0351, 0.8282], ["O", 0.166, 0.1669, 0.9163], ["O", 0.1534, 0.3418, 0.6449], ["Y", 0.1775, 0.1725, 0.6729], ["O", 0.5201, 0.019, 0.9581], ["O", 0.8193, 0.1577, 0.6417], ["O", 0.9124, 0.6591, 0.6935], ["Hf", 0.6787, 0.0073, 0.6647], ["O", 0.7511, 0.1858, 0.8049], ["O", 0.9409, 0.4055, 0.6896], ["O", 0.0209, 0.0239, 0.9619], ["O", 0.9966, 0.0383, 0.7457], ["O", 0.0272, 0.4483, 0.8609], ["O", 0.5286, 0.8934, 0.7504], ["O", 0.3552, 0.1927, 0.6446], ["O", 0.6449, 0.1509, 0.688], ["Hf", 0.9946, 0.1729, 0.9339], ["O", 0.6754, 0.6744, 0.7034], ["Hf", 0.3306, 0.3474, 0.9324], ["O", 0.8465, 0.9965, 0.9128], ["O", 0.6388, 0.0714, 0.8526], ["Hf", 0.9969, 0.6502, 0.9349], ["Hf", 0.4582, 0.9952, 0.7274], ["O", 0.3398, 0.162, 0.9593], ["Hf", 0.8397, 0.2643, 0.8782], ["O", 0.5365, 0.8517, 0.902], ["Hf", 0.8979, 0.879, 0.7711], ["Hf", 0.7801, 0.2887, 0.7188], ["Hf", 0.1887, 0.8621, 0.8776], ["Hf", 0.5949, 0.4939, 0.7954], ["O", 0.4105, 0.0557, 0.8063], ["O", 0.6611, 0.345, 0.6433], ["O", 0.0588, 0.8716, 0.7948], ["Hf", 0.5054, 0.2275, 0.676], ["O", 0.9176, 0.0447, 0.7975], ["O", 0.0107, 0.0159, 0.6438], ["O", 0.9999, 0.327, 0.9095], ["O", 0.6954, 0.8047, 0.7601], ["O", 0.5695, 0.4727, 0.7508], ["O", 0.8345, 0.1408, 0.96], ["Hf", 0.0936, 0.811, 0.7155], ["Hf", 0.9484, 0.7166, 0.8251], ["O", 0.3, 0.7291, 0.7907], ["O", 0.6905, 0.4062, 0.6971], ["Hf", 0.7509, 0.5711, 0.727], ["O", 0.0281, 0.8812, 0.8588], ["O", 0.7706, 0.9542, 0.6961], ["Hf", 0.5932, 0.207, 0.8244], ["O", 0.3146, 0.6417, 0.8594], ["O", 0.9277, 0.7486, 0.7431], ["O", 0.3652, 0.0194, 0.6903], ["O", 0.1813, 0.7048, 0.6946], ["O", 0.8377, 0.4571, 0.7453], ["Hf", 0.662, 0.9676, 0.9324], ["O", 0.5081, 0.3439, 0.913], ["Hf", 0.1388, 0.4845, 0.6714], ["O", 0.8223, 0.5108, 0.9141], ["O", 0.9109, 0.166, 0.8562], ["O", 0.7799, 0.672, 0.7978], ["Hf", 0.4893, 0.7431, 0.782]]}, "definitions": "The barrier for holes is the channel's valence edge less the insulator's, and that for electrons is the insulator's conduction edge less the channel's. By our own rule, the glass's valence edge passes over one filled level for every 20 anions, which in oxides usually puts it 0.2 to 0.7 eV under the highest, and with nitrogen can put it further. Its conduction edge passes over up to as many empty levels that are spread over fewer than ten atoms.", "notes_on_the_results": {"known_limit": "Against 12 measured cases on GaN and SiC, ten of this method's conduction edges were within about 0.8 eV, as often high as low. MgO's was about 3 eV too low, and that of an oxide of Al and Ti 1.5 eV too high. So a change in the barrier for electrons between insulators was no better than predicting none. "}, "run_times": ["r²SCAN and HSE06 on the channel's crystal (4 atoms): 11 s on 16 vCPUs (Intel Xeon).", "melt, quench and vibrations of the glass with PET-MAD, 6 runs (106 atoms): 2,317 to 2,906 s each on 4 vCPUs (AMD EPYC).", "r²SCAN relaxation of the glass in the DFT code, 6 runs (106 atoms): 122 to 735 s each on 16 vCPUs (AMD EPYC, Intel Xeon).", "levels of the glass in the DFT code, once with HSE06 and twice with dielectric-dependent PBE0, 6 runs (106 atoms): 489 to 1,132 s each on 16 vCPUs (AMD EPYC, Intel Xeon).", "melt and quench of the insulator on the channel with PET-MAD, 10 runs (283 atoms): 680 to 2,618 s each on 16 vCPUs (AMD EPYC, Intel Xeon).", "r²SCAN relaxation of the stack in the DFT code, 10 runs (373 atoms): 371 to 1,405 s each on 16 vCPUs (AMD EPYC, Intel Xeon)."]}